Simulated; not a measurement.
{"formula": "MgIrSn", "space_group": "F-43m", "property": "optical response and colour of a metal", "method": {"name": "r²SCAN", "program": "dft", "known_error": "In our tests on 21 metals, its reflectance near 633 nm missed the measured one by 4 percentage points in the median, but by 19 to 28 in copper, TiN and AuAl₂, and in an earlier test by 38 in VN."}, "notes": ["The spectrum is that of independent particles, without local fields or spin–orbit coupling. The free electrons' damping isn't calculated, but taken as 0.1 eV. The transitions between bands are smeared by 0.1 eV, and their lifetimes, which would smooth peaks and dips, are left out.", "A reflectance is a flat surface's at normal incidence, and the colour is that of its mirror reflection in daylight. They and ε are means over polarisations. The film is free-standing and has that mean ε, and the sunlight is AM1.5G. The sphere is far smaller than the wavelength, and a value for a range is a mean over photon energy.", "The lowest plasmon is taken as the first energy at which ε₁ rises through zero with an ε₂ under 2, or under 5 if that zero is sharp. The strongest peak of energy loss can lie far higher."], "values": {"unscreened_plasma_energy_of_free_electrons_eV": 6.68, "lowest_plasmon_eV": 4.24, "interband_onset_eV": null, "width_of_clear_window_above_plasmon_eV": 0.0, "reflectance_percent": {"450 nm": 55, "550 nm": 59, "633 nm": 64, "650 nm": 65}, "permittivity_at_633_nm": {"ε1": -8.9, "ε2": 13}, "interband_ε2": {"0.5 eV": 9.8, "0.75 eV": 14, "1 eV": 28, "1.25 eV": 36, "1.5 eV": 16, "2 eV": 12, "3 eV": 8.9, "5 eV": 5.7}, "plasmonic_quality_−ε1/ε2_at_633_nm": 0.69, "colour_CIELAB": {"L*": 81, "a*": 2, "b*": 5, "C*": 5}, "sunlight_absorbed_by_an_opaque_piece_percent": 32, "daylight_through_a_10_nm_film_percent": 33, "absorption_of_a_small_sphere_in_water_um2_per_um3": {"400 to 700 nm": 23, "700 to 1350 nm": 4.5}, "mean_interband_ε2_from_800_to_2500_nm": 22}, "structure": {"cell": {"a": 6.236}, "sites": [["Mg", "4a", 0, 0, 0], ["Ir", "4c", 0.25, 0.25, 0.25], ["Sn", "4b", 0.5, 0.5, 0.5]], "relaxed_in": "r²SCAN", "starting_structure": "a calculated one from the Open Quantum Materials Database"}, "ground_state": {"method": "r²SCAN", "program": "dft", "energy_above_hull_meV_per_atom": 11, "magnetic_order": "none"}, "notes_on_the_results": {"notes": ["With the transitions between bands, the lowest plasmon lies at 4.24 eV, where the mean ε₁ rises through zero and ε₂, with the free electrons' part, is 3.1. With such a loss a zero counts only if its width is under a fifth of its energy, and this one's width is 0.68 eV.", "Up to 8 eV, the mean ε₂ of the transitions between bands has local peaks of 36 at 1.2 eV, 5.7 at 4.9 eV and 8.9 at 7.6 eV. It is already over 1 at 0.3 eV, the lowest energy that is looked at, so no onset is given. It is over 1 at the plasmon, so no clear window, in which it would stay under 1, opens there.", "Between 0.5 and 5 eV, a small sphere of it in water absorbs with its most prominent peak at 3.95 eV, where its cross-section for each volume is 124 μm² per μm³ and ε is −2.8 + 3.3i. The sphere's plasmon needs ε₁ near −3.5 and a small ε₂."]}, "run_times": {"this_property": ["r²SCAN single point with independent-particle optics (3 atoms, 1,024 k-points, 46 bands, k·p interpolation between the k-points): 23 s on 4 vCPUs (AMD EPYC)."]}}